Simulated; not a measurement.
{"formula": "Mn2AlB2", "space_group": "Cmmm", "property": "pair of antisites", "of": {"defect": "Al and Mn on each other's sites", "charge": 0}, "method": {"name": "r²SCAN supercell, relaxed in a fixed cell", "program": "dft", "known_error": "It wasn't checked against measurement; in seven tests a larger cell changed it by up to 0.34 eV, and may change it by more where the two atoms aren't neighbours or leave their sites."}, "notes": ["Those differ slightly, which adds to the error of any difference between the runs, and can by itself fail a check.", "Two nearby atoms of unlike elements, from among Al, B and Mn, were exchanged in an antiferromagnetic supercell of 100 atoms that repeats every 10.9 Å, and all atoms were relaxed in the fixed cell.", "The remaining notes are on the crystal's structure and ground state.", "r²SCAN can give a metal moments that are too large, or that the real one lacks, and can choose the wrong order."], "structure": {"cell": {"a": 2.965, "b": 11.079, "c": 2.921}, "sites": [["Mn", "4i", 0, 0.1442, 0], ["Al", "2c", 0.5, 0, 0.5], ["B", "4j", 0, 0.2924, 0.5]], "relaxed_in": "r²SCAN", "starting_structure": "a measured one from the Crystallography Open Database"}, "values": {"energy_to_exchange_two_nearby_atoms_eV": 1.81}, "ground_state": {"method": "r²SCAN", "program": "dft", "energy_above_hull_meV_per_atom": 0, "magnetic_order": "antiferromagnetic"}, "notes_on_the_results": {"notes": ["The cheapest pair that stays exchanged is Al–Mn (2.62 Å), whose exchange takes 1.81 eV.", "The mean distance to the atoms that were nearest to each site goes from 2.30 to 2.29 Å with Mn on Al's site (2 B) and from 2.20 to 2.26 Å with Al on Mn's site (6 B).", "The exchanged atoms' moments: Mn +3.0 μB, against +2.4 on its own site. Each is counted in a sphere whose size follows the atom's shortest bond, so part of a change can come from that. It has a net moment of 0.26 μB.", "A learned potential (PET-OMat) gave DFT its first guesses, and found no other low minimum by pushing the atoms around this pair, leaving aside any in which it goes back. Also relaxed: B–Mn (3.69 Å) from a pushed guess, 4.47 eV higher. B–Mn (2.20 Å) doesn't count, since on relaxing one of the two atoms goes back to its own site. A further pair was relaxed only with that potential, which puts Al–B (2.30 Å) higher, though it can misrank them."]}, "run_times": {"this_property": ["The learned potential PET-OMat, relaxations of a supercell with an antisite pair, 2 runs (100 atoms): 38 s (3 defect positions) and 99 s (1 defect position) on 16 vCPUs (Intel Xeon).", "r²SCAN relaxation in a fixed cell, 7 runs (100 atoms, 16 k-points, spin-polarised): from 2.2 min (2 steps) to 6.6 min (11 steps) on 16 vCPUs (AMD EPYC), summing to 24 min.", "r²SCAN single point, 4 runs (spin-polarised): from 54 s (10 atoms, 1,440 k-points) to 12 min (100 atoms, 144 k-points) on 16 vCPUs (AMD EPYC), summing to 17 min.", "r²SCAN single point (10 atoms, 160 k-points, spin-polarised): 7 s on 4 vCPUs (AMD EPYC).", "r²SCAN single point (100 atoms, 144 k-points, spin-polarised): 7.1 min on 32 vCPUs (AMD EPYC).", "r²SCAN single point, with its SCF unconverged (100 atoms, 16 k-points, spin-polarised): 28 min on 16 vCPUs (AMD EPYC).", "r²SCAN single point (100 atoms, 16 k-points, spin-polarised): 33 min on 32 vCPUs (AMD EPYC).", "Together these used 40 vCPU-hours.", "Its runs, timed or not, include those on the perfect crystal."]}}